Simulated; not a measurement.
{"formula": "LiTlTiF6", "space_group": "P312", "property": "band gap under pressure", "method": {"name": "r²SCAN, from cells of slightly less and more volume with the shape and atoms relaxed, at 0 K", "program": "dft", "known_error": "In our tests of r²SCAN on nine mostly stiff crystals without moments, the gap's dE/d ln V was on average 1.0 eV from the measured one and its dE/dP 7 meV per GPa, though a soft crystal's error per GPa can be many times that."}, "notes": ["The slopes leave out spin–orbit coupling, which can change them.", "The remaining notes are on the crystal's structure and ground state.", "The gap of a halide in r²SCAN is typically 25 to 35% too narrow, by our tests."], "values": {"gap_slope_with_pressure_meV_per_GPa": -180, "gap_slope_with_log_volume_eV": 5.66, "least_direct_gap_slope_with_log_volume_eV": 5.53, "hydrostatic_bulk_modulus_GPa": 31.4}, "structure": {"cell": {"a": 5.214, "c": 6.027}, "sites": [["Li", "1a", 0, 0, 0], ["Tl", "1d", "1/3", "2/3", 0.5], ["Ti", "1e", "2/3", "1/3", 0], ["F", "6l", 0.3539, 0.0601, 0.8218]], "relaxed_in": "r²SCAN", "starting_structure": "a calculated one from the Alexandria database"}, "ground_state": {"method": "r²SCAN", "program": "dft", "energy_above_hull_meV_per_atom": 16, "band_gap_eV": 3.84, "band_gap_with_spin_orbit_eV": 3.82, "magnetic_order": "none"}, "notes_on_the_results": {"notes": ["With 2% less and more volume (steps of 0.02 in ln V), and the shape and atoms relaxed, the pressure changes by +0.66 and −0.59 GPa, which is a bulk modulus of 31.4 GPa. Each 1% of volume changes a by 0.29% and c by 0.42%.", "The r²SCAN gap changes by −114 meV when squeezed and by +112 meV when stretched, so dE/d ln V is 5.66 eV and dE/dP is −180.3 meV per GPa.", "The least direct gap changes by −112 meV when squeezed and by +110 meV when stretched, so its dE/d ln V is 5.53 eV and its dE/dP is −176.1 meV per GPa."]}, "run_times": {"this_property": ["r²SCAN relaxation in a fixed cell, 5 runs (9 atoms, 294 k-points): from 6 s to 9 s (both of those: 4 steps) on 16 vCPUs, summing to 36 s.", "r²SCAN single point with band energies, 3 runs (9 atoms, 81 k-points, bands at 39 k-points): 18 to 19 s each on 4 vCPUs (Intel Xeon), summing to 55 s.", "Together these used 13 vCPU-minutes."]}}